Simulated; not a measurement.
{"formula": "BaAg2P4", "space_group": "Fddd", "property": "orbital make-up of the electronic states", "method": {"name": "r²SCAN, with Löwdin's projections of the states", "program": "our DFT code", "known_error": "In our tests on 61 crystals, our DFT code and VASP agreed within 0.05 eV on a centre and 1 point on a share nine times in ten, but another choice of orbitals often changes a share by 10 to 60% of itself, and typically moves a centre by 0.1 eV, or by 0.3 for an early metal's d and 0.7 for a metal's p."}, "notes": ["Our DFT code projects the states on free atoms' orbitals, made orthogonal by Löwdin's method, and our own script averages over energy, so counts and shares are approximate.", "A shell's centre is the mean energy of the middle 80% of its filled states, over all its element's atoms, and its marks are the means around their 10% and 90% points. Its count includes its share of the bonds, so a formally empty shell has one too.", "Energies are from the Fermi level, and states are counted down to −12 eV, or −17 for Ba 5p and P 3p. A shell may have gaps between its marks, so its centre is a mean and needn't be a level. Weight in a distant band can pull a mark far out, and the centre too.", "Densities of states are of both spins, and are converged to about 5%, except beside narrow peaks and in dips. Those at the Fermi level are averaged over about 0.1 eV, so beside a steep edge they take in its tail.", "The rest of the states lies in shells that aren't named, such as most elements' outer s, or in no orbital, as between the atoms. Most metals' empty p shells aren't projected on, so their neighbours' counts and shares take in part of that weight.", "The empty d shell of Ba is projected on for the shares, and not for the counts.", "The d shell of Ba is wide enough to take in part of the neighbours' states, so its weight at the Fermi level can be too high.", "These states are calculated without spin–orbit coupling, which would split Ba 5p."], "values": {"filled_shells": {"Ba 5p": {"electrons_per_atom": 6.0, "centre_eV": -14.0, "lower_mark_eV": -14.6, "upper_mark_eV": -13.0}, "Ag 4d": {"electrons_per_atom": 9.8, "centre_eV": -5.27, "lower_mark_eV": -6.4, "upper_mark_eV": -3.6}, "P 3p": {"electrons_per_atom": 3.9, "centre_eV": -4.25, "lower_mark_eV": -9.0, "upper_mark_eV": -1.2}}, "states_at_the_fermi_level_per_eV_per_atom": 0.08, "mean_states_per_eV_per_atom_in_ranges_from_the_fermi_level": {"−1.5 to 0 eV": 0.28, "−0.3 to 0 eV": 0.079, "0 to 0.3 eV": 0.099, "0 to 1.5 eV": 0.23}, "shares_at_the_fermi_level_percent": {"P 3p": 57, "Ba 5d": 13, "Ag 4d": 5, "the rest": 25}, "states_at_the_fermi_level_per_eV_per_atom_of_its_element": {"Ba 5d": 0.074, "Ag 4d": 0.015, "P 3p": 0.08}}, "structure": {"origin_choice": 2, "cell": {"a": 5.645, "b": 10.609, "c": 20.48}, "sites": [["Ba", "8a", 0.125, 0.125, 0.125], ["Ag", "16g", 0.125, 0.125, 0.5015], ["P", "32h", 0.0437, 0.3153, 0.5772]], "relaxed_in": "r²SCAN", "starting_structure": "a calculated one, made by putting other elements into a structure from the Materials Project or the Crystallography Open Database and relaxing it with the learned potential PET-OMat"}, "ground_state": {"method": "r²SCAN", "program": "our DFT code", "energy_above_hull_meV_per_atom": 34, "magnetic_order": "none"}, "notes_on_the_results": {"notes": ["Within 1.5 eV of the Fermi level the density of states, per eV and atom and averaged over about 0.1 eV, is highest (0.44) at the lower end of that range. Within 1.5 eV of the Fermi level it is lowest (0.075) at −0.10 eV."]}, "run_times": {"this_property": ["Our DFT code, r²SCAN single point with density of states, 2 runs (14 atoms, 8×8×8 k-mesh, 14×14×14 k-mesh for the density of states): 61 to 68 s each on 16 vCPUs (AMD EPYC).", "Of these, the runs added for the analysis of the shells (methods run: r²SCAN) used 18 vCPU-minutes.", "Of these, the runs added for the analysis of the Fermi level (methods run: r²SCAN) used 16 vCPU-minutes.", "A calculation may also rest on runs that weren't added for it."]}}